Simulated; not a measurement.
{"formula": "Y2MnS4", "space_group": "Fd-3m", "property": "effective masses", "method": {"name": "r²SCAN without spin–orbit coupling or phonons, as the bare bands' conductivity masses, averaged over each edge's carriers at 300 K", "program": "The DFT code and BoltzTraP2 26.3.1", "known_error": "We have no test on magnets, whose masses depend strongly on the functional."}, "notes": ["The distance to the next band is the least at one k-point, among the states within 0.1 eV of the edge.", "The masses are averaged over magnetic domains.", "The moments are held in their order, which a real crystal may have lost at 300 K. Another order, even of nearly the same energy, can halve or double a heavy mass.", "The remaining notes are on the crystal's structure and ground state.", "r²SCAN can choose the wrong magnetic order, or give one to a crystal that really has none."], "caution": "The crystal's structure or ground state is in some doubt; see the notes after the results.", "values": {"electron_mass_mₑ": 0.56, "electron_density_of_states_mass_mₑ": 0.54, "effective_density_of_conduction_states_at_300_K_per_cm3": 9.9e+18, "distance_to_the_next_conduction_band_of_its_spin_eV": 0.28, "hole_mass_mₑ": 1.2, "hole_density_of_states_mass_mₑ": 1.9, "effective_density_of_valence_states_at_300_K_per_cm3": 6.8e+19, "distance_to_the_next_valence_band_of_its_spin_eV": 0.0}, "structure": {"origin_choice": 2, "cell": {"a": 11.09}, "sites": [["Y", "16c", 0, 0, 0], ["Mn", "8b", 0.375, 0.375, 0.375], ["S", "32e", 0.2466, 0.2466, 0.2466]], "relaxed_in": "r²SCAN", "starting_structure": "a calculated one from the Alexandria database"}, "ground_state": {"method": "r²SCAN", "program": "dft", "energy_above_hull_meV_per_atom": 21, "magnetic_order": "antiferromagnetic"}, "notes_on_the_results": {"notes": ["The magnetic cell is twice as large as the crystal's primitive cell. That folds the bands, so the next band can be the same one, brought from another wavevector.", "The remaining notes are on the crystal's structure and ground state.", "Without a U, the gap in r²SCAN of a compound with moments on an open d shell can be several times too narrow."]}, "run_times": {"this_property": ["r²SCAN single point with band energies, 6 runs (28 atoms, 64 k-points, spin-polarised): from 40 s (bands at 26 k-points) to 2.8 min (bands at 320 k-points) on 16 vCPUs (AMD EPYC), summing to 11 min.", "BoltzTraP2, band interpolation and Boltzmann transport (28 atoms, 14 bands, 486 irreducible k-points): 10 s on 4 vCPUs (AMD EPYC).", "Together these used 2.8 vCPU-hours."]}}